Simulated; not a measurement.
{"formula": "CaBPO5", "space_group": "P3_121", "property": "lattice thermal conductivity", "of": {"temperature_K": 300}, "method": {"name": "harmonic phonons by finite displacements in r²SCAN", "program": "Our DFT code for the forces and phonopy 4.13 for the interpolation, with our own scripts for the force constants and sums", "known_error": "In our tests of r²SCAN, 11 of 136 crystals with a measured structure had an imaginary mode, and in 7 crystals whose lowest mode was at 20i to 73i cm⁻¹, VASP's lay within 9 cm⁻¹ of it."}, "notes": ["The remaining notes are on the crystal's structure and ground state.", "The gap in r²SCAN is typically 20 to 30% too narrow, by our tests."], "caution": "Some of these results are doubtful; see the notes after them.", "values": {"conductivity_W_per_m_K": null}, "structure": {"cell": {"a": 6.623, "c": 6.723}, "sites": [["Ca", "3a", 0.3982, 0, "1/3"], ["B", "3a", 0.8977, 0, "1/3"], ["P", "3b", 0.4186, 0, "5/6"], ["O", "3b", 0.9521, 0, "5/6"], ["O", "6c", 0.1368, 0.6033, 0.3193], ["O", "6c", 0.158, 0.3502, 0.0403]], "relaxed_in": "r²SCAN", "starting_structure": "a calculated one from the Materials Project"}, "ground_state": {"method": "r²SCAN", "program": "our DFT code", "energy_above_hull_meV_per_atom": 0, "magnetic_order": "none"}, "notes_on_the_results": {"notes": ["No conductivity was calculated, since the Boltzmann equation needs every phonon to be real.", "There are imaginary modes at 3 of the 4 wavevectors that were calculated. The lowest calculated mode is 117i cm⁻¹ at Γ. It has 94% of its kinetic energy on O. O moves furthest. So the crystal would distort at 0 K, unless zero-point motion prevents it. Heat can make such a structure stable, which harmonic phonons can't show."]}, "run_times": {"this_property": ["Our DFT code, r²SCAN single point, 29 runs (24 atoms, 48 k-points): 17 to 28 s each on 4 vCPUs (AMD EPYC), summing to 11 min.", "Our DFT code, r²SCAN single point, 87 runs (48 atoms, 24 k-points): 13 to 27 s each on 16 vCPUs, summing to 27 min.", "Our DFT code, r²SCAN DFPT permittivity and Born charges with their ground state (24 atoms, 48 k-points, further k-points of its own for the field's response): 13 s on 16 vCPUs (AMD EPYC).", "phonopy, phonon spectrum and thermal properties from given force constants (24 atoms): 9 s on 4 vCPUs (AMD EPYC).", "phonopy, phonon density of states from given force constants (24 atoms): 4 s on 4 vCPUs (AMD EPYC).", "Together these used 8.0 vCPU-hours."]}}